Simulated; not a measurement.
{"formula": "Co5Pt", "space_group": "Cmmm", "property": "magnetic moments under pressure", "method": {"name": "r²SCAN, from cells of slightly less and more volume with the shape and atoms relaxed, at 0 K", "program": "dft", "known_error": "In our tests of r²SCAN on three strongly magnetic metals, the net moment's fall with pressure was within 12% of the measured one in two of them, but three times too small in YFe₂, and in 29 crystals whose d ln m/d ln V was 1 or more, another meta-GGA found no magnetic order in half, and typically differed by a factor of two in the rest."}, "notes": ["The values leave out spin–orbit coupling.", "The remaining notes are on the crystal's structure and ground state.", "r²SCAN puts the magnetic metals Cr, Fe and Co too low in energy beside many of their compounds, so one that has been made can seem unstable, most of all where that element is among its competing phases.", "r²SCAN can give a metal moments that are too large, or that the real one lacks, and can choose the wrong order."], "values": {"log_moment_slope_with_log_volume": 0.32, "hydrostatic_bulk_modulus_GPa": 210}, "structure": {"cell": {"a": 3.607, "b": 10.829, "c": 3.608}, "sites": [["Co", "2a", 0, 0, 0], ["Co", "4i", 0, 0.3275, 0], ["Co", "4j", 0, 0.172, 0.5], ["Pt", "2c", 0.5, 0, 0.5]], "relaxed_in": "r²SCAN", "starting_structure": "a calculated one from the Alexandria database"}, "ground_state": {"method": "r²SCAN", "program": "dft", "energy_above_hull_meV_per_atom": 37, "magnetic_order": "ferromagnetic"}, "notes_on_the_results": {"notes": ["With 2% less and more volume (steps of 0.02 in ln V), and the shape and atoms relaxed, in the same magnetic order, the pressure changes by +4.41 and −3.99 GPa, which is a bulk modulus of 210 GPa. Each 1% of volume changes a by 0.30%, b by 0.43% and c by 0.27%.", "The integral of the spin density's size, which is 1.87 μB per atom, changes by −0.63% when squeezed and by +0.65% when stretched, so d ln m/d ln V is 0.32. The net moment changes by −0.057 and +0.061 μB per formula unit."]}, "run_times": {"this_property": ["r²SCAN relaxation in a fixed cell, 6 runs (6 atoms, 1,344 k-points, spin-polarised): from 15 s (1 step) to 29 s (3 steps) on 16 vCPUs (AMD EPYC), summing to 2.2 min."]}}